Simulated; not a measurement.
{"formula": "C3H4KN9O3", "space_group": "P-1", "property": "electric field gradients and quadrupole couplings", "method": {"name": "r²SCAN+rVV10", "program": "dft", "known_error": "In our tests on 74 crystals, 83 quadrupole couplings of various elements lay typically 10% from the measured ones, and within 25% four times in five, though small ones can be far off."}, "notes": ["The gradients are for atoms at rest. Vzz is the tensor's principal value of largest size. A coupling is the size of eQVzz/h, for the isotope's tabulated quadrupole moment Q (Stone, IAEA, INDC(NDS)-0833, 2021). A site's number counts its element's sites in the structure's order.", "Our tests had no ²H, and no ¹⁴N in a molecule. Where water or a CH₃, NH₃ or NH₄ group turns, a measured coupling is an average, and can be far smaller.", "The remaining notes are on the crystal's structure and ground state.", "The gap in r²SCAN+rVV10 is typically 20 to 30% too narrow, by our tests."], "caution": "Some of these results are doubtful; see the notes after them.", "values": {"sites": {"K1": {"Vzz_1e21_V_per_m2": 1.77, "asymmetry": 0.7, "isotope": "39K", "quadrupole_coupling_size_MHz": 2.58, "highest_NQR_line_MHz": 1.39}, "K2": {"Vzz_1e21_V_per_m2": 1.33, "asymmetry": 0.93, "isotope": "39K", "quadrupole_coupling_size_MHz": 1.93, "highest_NQR_line_MHz": 1.1}, "C1": {"Vzz_1e21_V_per_m2": 0.84, "asymmetry": 0.71}, "C2": {"Vzz_1e21_V_per_m2": 4.38, "asymmetry": 0.37}, "C3": {"Vzz_1e21_V_per_m2": 1.15, "asymmetry": 0.1}, "C4": {"Vzz_1e21_V_per_m2": 1.08, "asymmetry": 0.07}, "C5": {"Vzz_1e21_V_per_m2": 4.45, "asymmetry": 0.28}, "C6": {"Vzz_1e21_V_per_m2": 0.84, "asymmetry": 0.78}, "O1": {"Vzz_1e21_V_per_m2": -13.1, "asymmetry": 0.81, "isotope": "17O", "quadrupole_coupling_size_MHz": 8.09, "highest_NQR_line_MHz": 2.21}, "O2": {"Vzz_1e21_V_per_m2": -22.6, "asymmetry": 0.63, "isotope": "17O", "quadrupole_coupling_size_MHz": 14.0, "highest_NQR_line_MHz": 3.93}, "O3": {"Vzz_1e21_V_per_m2": -13.7, "asymmetry": 0.79, "isotope": "17O", "quadrupole_coupling_size_MHz": 8.46, "highest_NQR_line_MHz": 2.32}, "O4": {"Vzz_1e21_V_per_m2": -22.5, "asymmetry": 0.63, "isotope": "17O", "quadrupole_coupling_size_MHz": 13.9, "highest_NQR_line_MHz": 3.91}, "O5": {"Vzz_1e21_V_per_m2": -22.6, "asymmetry": 0.64, "isotope": "17O", "quadrupole_coupling_size_MHz": 14.0, "highest_NQR_line_MHz": 3.93}, "O6": {"Vzz_1e21_V_per_m2": -22.1, "asymmetry": 0.67, "isotope": "17O", "quadrupole_coupling_size_MHz": 13.7, "highest_NQR_line_MHz": 3.82}, "N1": {"Vzz_1e21_V_per_m2": -4.89, "asymmetry": 0.97, "Vzz_axis": "at 89° to its shortest bond (to N)", "isotope": "14N", "quadrupole_coupling_size_MHz": 2.42, "highest_NQR_line_MHz": 2.4}, "N2": {"Vzz_1e21_V_per_m2": -8.1, "asymmetry": 0.37, "Vzz_axis": "at 41° to its shortest bond (to C)", "isotope": "14N", "quadrupole_coupling_size_MHz": 4.01, "highest_NQR_line_MHz": 3.38}, "N3": {"Vzz_1e21_V_per_m2": -9.11, "asymmetry": 0.63, "Vzz_axis": "at 47° to its shortest bond (to N)", "isotope": "14N", "quadrupole_coupling_size_MHz": 4.5, "highest_NQR_line_MHz": 4.09}, "N4": {"Vzz_1e21_V_per_m2": -7.74, "asymmetry": 0.46, "Vzz_axis": "at 41° to its shortest bond (to C)", "isotope": "14N", "quadrupole_coupling_size_MHz": 3.82, "highest_NQR_line_MHz": 3.31}, "N5": {"Vzz_1e21_V_per_m2": -9.7, "asymmetry": 0.17, "Vzz_axis": "at 63° to its shortest bond (to N)", "isotope": "14N", "quadrupole_coupling_size_MHz": 4.79, "highest_NQR_line_MHz": 3.8}, "N6": {"Vzz_1e21_V_per_m2": -8.44, "asymmetry": 0.56, "Vzz_axis": "at 53° to its shortest bond (to N)", "isotope": "14N", "quadrupole_coupling_size_MHz": 4.17, "highest_NQR_line_MHz": 3.71}, "N7": {"Vzz_1e21_V_per_m2": -9.04, "asymmetry": 0.41, "Vzz_axis": "at 65° to its shortest bond (to N)", "isotope": "14N", "quadrupole_coupling_size_MHz": 4.47, "highest_NQR_line_MHz": 3.81}, "N8": {"Vzz_1e21_V_per_m2": -9.13, "asymmetry": 0.45, "Vzz_axis": "at 52° to its shortest bond (to N)", "isotope": "14N", "quadrupole_coupling_size_MHz": 4.51, "highest_NQR_line_MHz": 3.9}, "N9": {"Vzz_1e21_V_per_m2": -9.13, "asymmetry": 0.4, "Vzz_axis": "at 65° to its shortest bond (to N)", "isotope": "14N", "quadrupole_coupling_size_MHz": 4.51, "highest_NQR_line_MHz": 3.84}, "N10": {"Vzz_1e21_V_per_m2": -8.72, "asymmetry": 0.53, "Vzz_axis": "at 52° to its shortest bond (to N)", "isotope": "14N", "quadrupole_coupling_size_MHz": 4.31, "highest_NQR_line_MHz": 3.8}, "N11": {"Vzz_1e21_V_per_m2": -1.34, "asymmetry": 0.41, "Vzz_axis": "at 62° to its shortest bond (to O)", "isotope": "14N", "quadrupole_coupling_size_MHz": 0.664, "highest_NQR_line_MHz": 0.565}, "N12": {"Vzz_1e21_V_per_m2": -7.56, "asymmetry": 0.46, "Vzz_axis": "at 41° to its shortest bond (to C)", "isotope": "14N", "quadrupole_coupling_size_MHz": 3.74, "highest_NQR_line_MHz": 3.24}, "N13": {"Vzz_1e21_V_per_m2": -4.87, "asymmetry": 0.99, "isotope": "14N", "quadrupole_coupling_size_MHz": 2.41, "highest_NQR_line_MHz": 2.4}, "N14": {"Vzz_1e21_V_per_m2": -1.42, "asymmetry": 0.59, "Vzz_axis": "at 62° to its shortest bond (to O)", "isotope": "14N", "quadrupole_coupling_size_MHz": 0.701, "highest_NQR_line_MHz": 0.63}, "N15": {"Vzz_1e21_V_per_m2": -8.93, "asymmetry": 0.5, "Vzz_axis": "at 54° to its shortest bond (to N)", "isotope": "14N", "quadrupole_coupling_size_MHz": 4.41, "highest_NQR_line_MHz": 3.86}, "N16": {"Vzz_1e21_V_per_m2": -8.49, "asymmetry": 0.32, "Vzz_axis": "at 41° to its shortest bond (to C)", "isotope": "14N", "quadrupole_coupling_size_MHz": 4.2, "highest_NQR_line_MHz": 3.49}, "N17": {"Vzz_1e21_V_per_m2": -9.45, "asymmetry": 0.21, "Vzz_axis": "at 63° to its shortest bond (to N)", "isotope": "14N", "quadrupole_coupling_size_MHz": 4.67, "highest_NQR_line_MHz": 3.75}, "N18": {"Vzz_1e21_V_per_m2": -9.22, "asymmetry": 0.6, "Vzz_axis": "at 47° to its shortest bond (to N)", "isotope": "14N", "quadrupole_coupling_size_MHz": 4.55, "highest_NQR_line_MHz": 4.1}, "H1": {"Vzz_1e21_V_per_m2": 3.46, "asymmetry": 0.12, "isotope": "2H", "quadrupole_coupling_size_MHz": 0.239, "highest_NQR_line_MHz": 0.186}, "H2": {"Vzz_1e21_V_per_m2": 3.13, "asymmetry": 0.13, "isotope": "2H", "quadrupole_coupling_size_MHz": 0.216, "highest_NQR_line_MHz": 0.169}, "H3": {"Vzz_1e21_V_per_m2": 2.61, "asymmetry": 0.06, "isotope": "2H", "quadrupole_coupling_size_MHz": 0.18, "highest_NQR_line_MHz": 0.138}, "H4": {"Vzz_1e21_V_per_m2": 3.6, "asymmetry": 0.13, "isotope": "2H", "quadrupole_coupling_size_MHz": 0.249, "highest_NQR_line_MHz": 0.195}, "H5": {"Vzz_1e21_V_per_m2": 2.61, "asymmetry": 0.06, "isotope": "2H", "quadrupole_coupling_size_MHz": 0.18, "highest_NQR_line_MHz": 0.138}, "H6": {"Vzz_1e21_V_per_m2": 2.53, "asymmetry": 0.09, "isotope": "2H", "quadrupole_coupling_size_MHz": 0.175, "highest_NQR_line_MHz": 0.135}, "H7": {"Vzz_1e21_V_per_m2": 3.45, "asymmetry": 0.14, "isotope": "2H", "quadrupole_coupling_size_MHz": 0.238, "highest_NQR_line_MHz": 0.187}, "H8": {"Vzz_1e21_V_per_m2": 2.65, "asymmetry": 0.07, "isotope": "2H", "quadrupole_coupling_size_MHz": 0.183, "highest_NQR_line_MHz": 0.14}}}, "structure": {"cell": {"a": 7.405, "b": 7.205, "c": 17.716, "alpha": 85.75, "beta": 77.7, "gamma": 70.96}, "sites": [["K", "2i", 0.1589, 0.2187, 0.4961], ["K", "2i", 0.3198, 0.8866, 0.078], ["C", "2i", 0.0199, 0.3547, 0.7975], ["C", "2i", 0.1316, 0.1864, 0.7449], ["C", "2i", 0.2098, 0.0158, 0.2852], ["C", "2i", 0.3275, 0.6187, 0.8355], ["C", "2i", 0.3347, 0.5875, 0.6415], ["C", "2i", 0.4792, 0.4249, 0.5934], ["O", "2i", 0.0512, 0.5062, 0.3844], ["O", "2i", 0.1306, 0.8705, 0.9155], ["O", "2i", 0.2845, 0.1997, 0.9779], ["O", "2i", 0.3592, 0.6394, 0.9586], ["O", "2i", 0.4241, 0.1531, 0.312], ["O", "2i", 0.4792, 0.0279, 0.198], ["N", "2i", 0.0028, 0.1006, 0.7181], ["N", "2i", 0.0146, 0.3476, 0.8735], ["N", "2i", 0.0382, 0.034, 0.6465], ["N", "2i", 0.0856, 0.4688, 0.2245], ["N", "2i", 0.0986, 0.0418, 0.356], ["N", "2i", 0.098, 0.4724, 0.1016], ["N", "2i", 0.1502, 0.9281, 0.2369], ["N", "2i", 0.158, 0.3634, 0.1596], ["N", "2i", 0.2535, 0.6978, 0.7745], ["N", "2i", 0.2602, 0.7449, 0.4784], ["N", "2i", 0.2666, 0.717, 0.9088], ["N", "2i", 0.3387, 0.5794, 0.4373], ["N", "2i", 0.3558, 0.5637, 0.7225], ["N", "2i", 0.3836, 0.0702, 0.2633], ["N", "2i", 0.3914, 0.8347, 0.4724], ["N", "2i", 0.4425, 0.2686, 0.5731], ["N", "2i", 0.468, 0.4454, 0.822], ["N", "2i", 0.4849, 0.4109, 0.7489], ["H", "2i", 0.0864, 0.4684, 0.3299], ["H", "2i", 0.1691, 0.5237, 0.3962], ["H", "2i", 0.1868, 0.5935, 0.6394], ["H", "2i", 0.1971, 0.2223, 0.9415], ["H", "2i", 0.2252, 0.071, 0.7757], ["H", "2i", 0.2187, 0.2259, 0.6921], ["H", "2i", 0.2207, 0.3099, 0.0139], ["H", "2i", 0.3538, 0.7283, 0.6222]], "relaxed_in": "r²SCAN+rVV10", "starting_structure": "a measured one from the Crystallography Open Database"}, "ground_state": {"method": "r²SCAN+rVV10", "program": "dft", "energy_above_hull_meV_per_atom": 457, "magnetic_order": "none"}, "notes_on_the_results": {"notes": ["By Löwdin's projections, N17's p orbital along the axis of Vzz holds 1.54 electrons, and the two across it 1.08 each on average; N18's p orbital along the axis of Vzz holds 1.47 electrons, and the two across it 1.05 each on average; N5's p orbital along the axis of Vzz holds 1.54 electrons, and the two across it 1.08 each on average. These counts move charge from anions to cations, so they compare only between sites with like neighbours, and to about 0.03 electron. In our tests such counts followed large changes of a gradient, but not always those of about 10%.", "Where the asymmetry is near 1, Vzz's sign and axis say little.", "The remaining notes are on the crystal's structure and ground state.", "Its volume ends 7% smaller and its cell's b ends 6% shorter than in the measured structure from which it began."]}, "run_times": {"this_property": ["r²SCAN+rVV10 single point with electric field gradients (80 atoms, 50 k-points): 60 s on 16 vCPUs (Intel Xeon).", "r²SCAN+rVV10 single point (80 atoms, 50 k-points): 88 s on 16 vCPUs (AMD EPYC).", "Together these used 39 vCPU-minutes."]}}